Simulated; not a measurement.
{"series": "F on O in α-Ga₂O₃", "what_changes": "the dopant's concentration, and with it the shape of its ordered array", "about": "These values are gathered from the members' own records, and the series may have further members that aren't given here. A pair of members is compared in the methods that have both. The methods disagree on it if two put it in opposite orders, each by more than any stated margin, and it's otherwise too close to tell if one is within that margin. Signs are counted likewise. A percentage is null where the mean size is within the margin. Agreement between methods doesn't show that they're right.", "quantities": [{"quantity": "free electrons for each dopant, with holes negative", "methods_and_checks": ["Plane-wave PAW calculations in VASP 6.6.1 (our patched build) of ordered supercells with the undoped lattice, on r²SCAN's structures (with rVV10 in a layered host), with no spin–orbit coupling. Our own script unfolds their bands onto the host's."], "members": [{"member": "1.04% of the O sites (6.5×10²⁰ cm⁻³)", "r²SCAN": 1.0, "TASK": 1.0, "LAK": 1.0}, {"member": "2.08% of the O sites (1.3×10²¹ cm⁻³)", "HSE06": 1.0, "r²SCAN": 1.0, "TASK": 1.0, "LAK": 1.0}, {"member": "4.17% of the O sites (2.6×10²¹ cm⁻³)", "HSE06": 1.0, "r²SCAN": 1.0, "TASK": 1.0, "LAK": 1.0}], "agreement": {"margin": 0.15, "all methods": {"on_each_member's_sign": {"agree": 3, "disagree": 0}, "on_each_pair's_order": {"agree": 0, "disagree": 0, "too_close_to_tell": 3}}, "TASK against r²SCAN": {"on_each_member's_sign": {"agree": 3, "disagree": 0}, "on_each_pair's_order": {"agree": 0, "disagree": 0, "too_close_to_tell": 3}, "mean_difference": 0.0, "mean_absolute_difference_as_percent_of_the_mean_size": 0.0, "mean_absolute_difference_in_changes_between_members_as_percent_of_their_mean_size": null}, "LAK against r²SCAN": {"on_each_member's_sign": {"agree": 3, "disagree": 0}, "on_each_pair's_order": {"agree": 0, "disagree": 0, "too_close_to_tell": 3}, "mean_difference": 0.0, "mean_absolute_difference_as_percent_of_the_mean_size": 0.0, "mean_absolute_difference_in_changes_between_members_as_percent_of_their_mean_size": null}, "HSE06 against r²SCAN": {"on_each_member's_sign": {"agree": 2, "disagree": 0}, "on_each_pair's_order": {"agree": 0, "disagree": 0, "too_close_to_tell": 1}, "mean_difference": 0.0, "mean_absolute_difference_as_percent_of_the_mean_size": 0.0, "mean_absolute_difference_in_changes_between_members_as_percent_of_their_mean_size": null}}}, {"quantity": "the change in the gap between the host's band edges, at the undoped lattice, in eV", "methods_and_checks": ["Plane-wave PAW calculations in VASP 6.6.1 (our patched build) of ordered supercells with the undoped lattice, on r²SCAN's structures (with rVV10 in a layered host), with no spin–orbit coupling. Our own script unfolds their bands onto the host's. None of these functionals has the carriers' dynamical screening, which narrows a real doped crystal's gap, and only the hybrid has part of their exchange. The gap's narrowing by carriers missed our check: for Si in β-Ga₂O₃ and Zn in GaAs, HSE06 gave only about 12% of that inferred from measurements, and the meta-GGAs about 5%. For 11 isovalent dopants in tetrahedral hosts and In₂O₃, HSE06's change of gap, with the lattice free, always had the measured sign, and a median error of 0.02 eV, or 18% (15 to 34% in the meta-GGAs). It missed our check on the differences between one host's dopants. The array's shape matters. For 147 dopants in two shapes of cell, scaled to one concentration, r²SCAN's change of gap differed by a median of 0.012 eV (28% of it), and for one in ten by over 0.04 eV, or more than its own size. The edges are the host's own, at 0.45 of the way from Γ to X and at Γ, and each is the mean of any states that the dopant splits, at one k-point of the cell. Its own states, a split-off one or another valley may lie further into the gap."], "members": [{"member": "1.04% of the O sites (6.5×10²⁰ cm⁻³)", "r²SCAN": -0.037, "TASK": -0.044, "LAK": -0.039}, {"member": "2.08% of the O sites (1.3×10²¹ cm⁻³)", "HSE06": -0.18, "r²SCAN": -0.062, "TASK": -0.076, "LAK": -0.066}, {"member": "4.17% of the O sites (2.6×10²¹ cm⁻³)", "HSE06": -0.331, "r²SCAN": -0.122, "TASK": -0.15, "LAK": -0.13}], "agreement": {"margin": 0.01, "all methods": {"on_each_member's_sign": {"agree": 3, "disagree": 0}, "on_each_pair's_order": {"agree": 3, "disagree": 0}}, "TASK against r²SCAN": {"on_each_member's_sign": {"agree": 3, "disagree": 0}, "on_each_pair's_order": {"agree": 3, "disagree": 0}, "mean_difference": -0.0163, "mean_absolute_difference_as_percent_of_the_mean_size": 22.2, "mean_absolute_difference_in_changes_between_members_as_percent_of_their_mean_size": 24.7}, "LAK against r²SCAN": {"on_each_member's_sign": {"agree": 3, "disagree": 0}, "on_each_pair's_order": {"agree": 3, "disagree": 0}, "mean_difference": -0.00467, "mean_absolute_difference_as_percent_of_the_mean_size": 6.3, "mean_absolute_difference_in_changes_between_members_as_percent_of_their_mean_size": 7.1}, "HSE06 against r²SCAN": {"on_each_member's_sign": {"agree": 2, "disagree": 0}, "on_each_pair's_order": {"agree": 1, "disagree": 0}, "mean_difference": -0.164, "mean_absolute_difference_as_percent_of_the_mean_size": 177.7, "mean_absolute_difference_in_changes_between_members_as_percent_of_their_mean_size": 151.7}}}, {"quantity": "the change in the gap once the lattice is free, in eV", "methods_and_checks": ["Plane-wave PAW calculations in VASP 6.6.1 (our patched build) of ordered supercells with the undoped lattice, on r²SCAN's structures (with rVV10 in a layered host), with no spin–orbit coupling. Our own script unfolds their bands onto the host's. None of these functionals has the carriers' dynamical screening, which narrows a real doped crystal's gap, and only the hybrid has part of their exchange. The gap's narrowing by carriers missed our check: for Si in β-Ga₂O₃ and Zn in GaAs, HSE06 gave only about 12% of that inferred from measurements, and the meta-GGAs about 5%. For 11 isovalent dopants in tetrahedral hosts and In₂O₃, HSE06's change of gap, with the lattice free, always had the measured sign, and a median error of 0.02 eV, or 18% (15 to 34% in the meta-GGAs). It missed our check on the differences between one host's dopants. The array's shape matters. For 147 dopants in two shapes of cell, scaled to one concentration, r²SCAN's change of gap differed by a median of 0.012 eV (28% of it), and for one in ten by over 0.04 eV, or more than its own size. The edges are the host's own, at 0.45 of the way from Γ to X and at Γ, and each is the mean of any states that the dopant splits, at one k-point of the cell. Its own states, a split-off one or another valley may lie further into the gap. To that is added the undoped host's change of gap, in r²SCAN, under the strain that would free the doped cell."], "members": [{"member": "1.04% of the O sites (6.5×10²⁰ cm⁻³)", "r²SCAN": -0.097, "TASK": -0.104, "LAK": -0.099}, {"member": "2.08% of the O sites (1.3×10²¹ cm⁻³)", "HSE06": -0.299, "r²SCAN": -0.181, "TASK": -0.195, "LAK": -0.185}, {"member": "4.17% of the O sites (2.6×10²¹ cm⁻³)", "HSE06": -0.563, "r²SCAN": -0.353, "TASK": -0.381, "LAK": -0.361}], "agreement": {"margin": 0.01, "all methods": {"on_each_member's_sign": {"agree": 3, "disagree": 0}, "on_each_pair's_order": {"agree": 3, "disagree": 0}}, "TASK against r²SCAN": {"on_each_member's_sign": {"agree": 3, "disagree": 0}, "on_each_pair's_order": {"agree": 3, "disagree": 0}, "mean_difference": -0.0163, "mean_absolute_difference_as_percent_of_the_mean_size": 7.8, "mean_absolute_difference_in_changes_between_members_as_percent_of_their_mean_size": 8.2}, "LAK against r²SCAN": {"on_each_member's_sign": {"agree": 3, "disagree": 0}, "on_each_pair's_order": {"agree": 3, "disagree": 0}, "mean_difference": -0.00467, "mean_absolute_difference_as_percent_of_the_mean_size": 2.2, "mean_absolute_difference_in_changes_between_members_as_percent_of_their_mean_size": 2.3}, "HSE06 against r²SCAN": {"on_each_member's_sign": {"agree": 2, "disagree": 0}, "on_each_pair's_order": {"agree": 1, "disagree": 0}, "mean_difference": -0.164, "mean_absolute_difference_as_percent_of_the_mean_size": 61.4, "mean_absolute_difference_in_changes_between_members_as_percent_of_their_mean_size": 53.5}}}, {"quantity": "the Fermi level's depth into the conduction band, in eV", "methods_and_checks": ["Plane-wave PAW calculations in VASP 6.6.1 (our patched build) of ordered supercells with the undoped lattice, on r²SCAN's structures (with rVV10 in a layered host), with no spin–orbit coupling. Our own script unfolds their bands onto the host's. The rise of the absorption edge, or of the Fermi level over the valence edge, missed our check: for 10 donors in oxides and GaN, HSE06's was always above the measured one, by a median of 0.24 eV, or 82%, and the meta-GGAs' by 0.23 to 0.29 eV. It had the right order in 39 of the 41 pairs of one lab's samples that differ by over 0.05 eV. Between two shapes of cell, for 120 donors and acceptors in r²SCAN, the dopant's effect on the Fermi level differed by a median of 0.006 eV (2% of its depth), and for one in ten by over 0.04 eV (9%). Its effect on the mass differed by under 4% of the mass for nine in ten."], "members": [{"member": "1.04% of the O sites (6.5×10²⁰ cm⁻³)", "r²SCAN": 0.882, "TASK": 0.822, "LAK": 0.862}, {"member": "2.08% of the O sites (1.3×10²¹ cm⁻³)", "HSE06": 1.322, "r²SCAN": 1.273, "TASK": 1.202, "LAK": 1.25}, {"member": "4.17% of the O sites (2.6×10²¹ cm⁻³)", "HSE06": 1.908, "r²SCAN": 1.796, "TASK": 1.721, "LAK": 1.774}], "agreement": {"margin": 0.03, "all methods": {"on_each_member's_sign": {"agree": 3, "disagree": 0}, "on_each_pair's_order": {"agree": 3, "disagree": 0}}, "TASK against r²SCAN": {"on_each_member's_sign": {"agree": 3, "disagree": 0}, "on_each_pair's_order": {"agree": 3, "disagree": 0}, "mean_difference": -0.0687, "mean_absolute_difference_as_percent_of_the_mean_size": 5.2, "mean_absolute_difference_in_changes_between_members_as_percent_of_their_mean_size": 1.6}, "LAK against r²SCAN": {"on_each_member's_sign": {"agree": 3, "disagree": 0}, "on_each_pair's_order": {"agree": 3, "disagree": 0}, "mean_difference": -0.0217, "mean_absolute_difference_as_percent_of_the_mean_size": 1.6, "mean_absolute_difference_in_changes_between_members_as_percent_of_their_mean_size": 0.3}, "HSE06 against r²SCAN": {"on_each_member's_sign": {"agree": 2, "disagree": 0}, "on_each_pair's_order": {"agree": 1, "disagree": 0}, "mean_difference": 0.0805, "mean_absolute_difference_as_percent_of_the_mean_size": 5.2, "mean_absolute_difference_in_changes_between_members_as_percent_of_their_mean_size": 12.0}}}, {"quantity": "the electrons' optical mass, in free electron masses", "methods_and_checks": ["Plane-wave PAW calculations in VASP 6.6.1 (our patched build) of ordered supercells with the undoped lattice, on r²SCAN's structures (with rVV10 in a layered host), with no spin–orbit coupling. Our own script unfolds their bands onto the host's. The masses missed our check against measured plasma energies: for 10 pairs of host and dopant, HSE06's median error was 32%, and the meta-GGAs' 19 to 34%. In HSE06, Mo in In₂O₃ got no mass, and counts as a miss. P in Ge was within 1%, Sn in In₂O₃ about 10% too light, C in GaAs 45% too heavy, and Nb in SrTiO₃ 65% too light. Two labs' masses for Al in ZnO themselves differ by a factor of 1.8. Between two shapes of cell, for 120 donors and acceptors in r²SCAN, the dopant's effect on the Fermi level differed by a median of 0.006 eV (2% of its depth), and for one in ten by over 0.04 eV (9%). Its effect on the mass differed by under 4% of the mass for nine in ten."], "members": [{"member": "1.04% of the O sites (6.5×10²⁰ cm⁻³)", "r²SCAN": 0.373, "TASK": 0.387, "LAK": 0.376}, {"member": "2.08% of the O sites (1.3×10²¹ cm⁻³)", "HSE06": 0.413, "r²SCAN": 0.439, "TASK": 0.448, "LAK": 0.44}, {"member": "4.17% of the O sites (2.6×10²¹ cm⁻³)", "HSE06": 0.492, "r²SCAN": 0.537, "TASK": 0.537, "LAK": 0.533}], "agreement": {"margin": 0.04, "all methods": {"on_each_member's_sign": {"agree": 3, "disagree": 0}, "on_each_pair's_order": {"agree": 3, "disagree": 0}}, "TASK against r²SCAN": {"on_each_member's_sign": {"agree": 3, "disagree": 0}, "on_each_pair's_order": {"agree": 3, "disagree": 0}, "mean_difference": 0.00767, "mean_absolute_difference_as_percent_of_the_mean_size": 1.7, "mean_absolute_difference_in_changes_between_members_as_percent_of_their_mean_size": 8.5}, "LAK against r²SCAN": {"on_each_member's_sign": {"agree": 3, "disagree": 0}, "on_each_pair's_order": {"agree": 3, "disagree": 0}, "mean_difference": 0.0, "mean_absolute_difference_as_percent_of_the_mean_size": 0.6, "mean_absolute_difference_in_changes_between_members_as_percent_of_their_mean_size": 4.3}, "HSE06 against r²SCAN": {"on_each_member's_sign": {"agree": 2, "disagree": 0}, "on_each_pair's_order": {"agree": 1, "disagree": 0}, "mean_difference": -0.0355, "mean_absolute_difference_as_percent_of_the_mean_size": 7.3, "mean_absolute_difference_in_changes_between_members_as_percent_of_their_mean_size": 19.4}}}, {"quantity": "the electrons' optical mass over that of the undoped host's rigid bands with as many, less one, in %", "methods_and_checks": ["Plane-wave PAW calculations in VASP 6.6.1 (our patched build) of ordered supercells with the undoped lattice, on r²SCAN's structures (with rVV10 in a layered host), with no spin–orbit coupling. Our own script unfolds their bands onto the host's. Between two shapes of cell, for 120 donors and acceptors in r²SCAN, the dopant's effect on the Fermi level differed by a median of 0.006 eV (2% of its depth), and for one in ten by over 0.04 eV (9%). Its effect on the mass differed by under 4% of the mass for nine in ten."], "members": [{"member": "1.04% of the O sites (6.5×10²⁰ cm⁻³)", "r²SCAN": 0.0, "TASK": 0.0, "LAK": 0.0}, {"member": "2.08% of the O sites (1.3×10²¹ cm⁻³)", "HSE06": -2.0, "r²SCAN": 0.0, "TASK": 0.0, "LAK": 0.0}, {"member": "4.17% of the O sites (2.6×10²¹ cm⁻³)", "HSE06": -4.0, "r²SCAN": 0.0, "TASK": 0.0, "LAK": 0.0}], "agreement": {"margin": 8.0, "all methods": {"on_each_member's_sign": {"agree": 0, "disagree": 0, "too_close_to_tell": 3}, "on_each_pair's_order": {"agree": 0, "disagree": 0, "too_close_to_tell": 3}}, "TASK against r²SCAN": {"on_each_member's_sign": {"agree": 0, "disagree": 0, "too_close_to_tell": 3}, "on_each_pair's_order": {"agree": 0, "disagree": 0, "too_close_to_tell": 3}, "mean_difference": 0.0, "mean_absolute_difference_as_percent_of_the_mean_size": null, "mean_absolute_difference_in_changes_between_members_as_percent_of_their_mean_size": null}, "LAK against r²SCAN": {"on_each_member's_sign": {"agree": 0, "disagree": 0, "too_close_to_tell": 3}, "on_each_pair's_order": {"agree": 0, "disagree": 0, "too_close_to_tell": 3}, "mean_difference": 0.0, "mean_absolute_difference_as_percent_of_the_mean_size": null, "mean_absolute_difference_in_changes_between_members_as_percent_of_their_mean_size": null}, "HSE06 against r²SCAN": {"on_each_member's_sign": {"agree": 0, "disagree": 0, "too_close_to_tell": 2}, "on_each_pair's_order": {"agree": 0, "disagree": 0, "too_close_to_tell": 1}, "mean_difference": -3.0, "mean_absolute_difference_as_percent_of_the_mean_size": null, "mean_absolute_difference_in_changes_between_members_as_percent_of_their_mean_size": null}}}, {"quantity": "the lattice's mean linear strain over the dopants' density, in Å³", "methods_and_checks": ["r²SCAN in VASP 6.6.1 (our patched build): the stress of an ordered supercell, relaxed at the undoped lattice, over the host's stiffness. Against measured lattices, for 17 dopants in Si, Ge, diamond, GaAs, GaSb and two oxides, the median error in the strain over the dopants' density was 0.25 Å³, or 9%, with every sign right, which passed our check. In those oxides, Nb's in SrTiO₃ was 1% too large, and Sn's in In₂O₃ 37% too small. It has no layered host."], "members": [{"member": "1.04% of the O sites (6.5×10²⁰ cm⁻³)", "r²SCAN": 2.77}, {"member": "2.08% of the O sites (1.3×10²¹ cm⁻³)", "r²SCAN": 2.72}, {"member": "4.17% of the O sites (2.6×10²¹ cm⁻³)", "r²SCAN": 2.64}]}]}